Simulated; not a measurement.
{"formula": "LiBaAs", "space_group": "P-6m2", "property": "point defect", "of": {"defect": "interstitial H"}, "method": {"name": "r²SCAN+rVV10 supercell at one k-point, searched from several starting structures in PBEsol, corrected for its size, and set against HSE06's band edges", "program": "VASP 6.6.1, with our DFT code for the band edges and the permittivity, and pydefect 0.10.1 for the correction", "known_error": "Hydrogen's levels were 0.07 eV from measured ones on average in eight semiconductors; formation energies were 0.5 eV off for Schottky and Frenkel pairs, nearly all in halides, and a like calculation of neutral oxygen vacancies was 0.8 eV off."}, "notes": ["Charges from +1 to −1 were calculated, in a supercell of 48 atoms whose images lie 11.9 Å apart. There, at one mean-value k-point, away from Γ, VASP relaxed ten defect structures with PBEsol, and then, with r²SCAN+rVV10, the best at each charge that the defect held. A relaxation stops, often at its first step in the second functional, once it is predicted to gain under 4 meV more in the first or 8 meV in the second, and that gain is counted. One that runs out of steps may have up to 50 meV left. The size correction (after Kumagai and Oba) uses a static permittivity of 14 to 31 by axis.", "Only its likeliest places were calculated, so a lower one may have been missed. Only the nearest neighbours are listed, so longer bonds may be left out.", "The remaining notes are on the crystal's structure and ground state.", "A real form can lie above another if it is made at high pressure or temperature. DFT can also misrank two forms, as r²SCAN puts rutile above anatase, and hcp Co above bcc."], "caution": "The crystal's structure or ground state is in some doubt; see the notes after the results.", "values": {"host_band_gap_eV": 1.22, "stable_charges": [1, -1], "transition_levels": [{"charges": "+1/-1", "above_valence_band_eV": 0.21, "below_conduction_band_eV": 1.01}], "formation_energy_with_fermi_level_at_valence_band_top_eV": {"+1": 0.45, "-1": 0.88}, "formation_energy_with_fermi_level_in_mid_gap_eV": 0.27, "growth_for_these_energies": {"favours_the_defect": "most", "chemical_potentials_from_elements_at_0_K_eV": {"H": -0.71}, "in_equilibrium_with": ["H₂ gas at 1000 K and 1 bar"]}}, "structure": {"cell": {"a": 4.506, "c": 4.571}, "sites": [["Li", "1a", 0, 0, 0], ["Ba", "1d", "1/3", "2/3", 0.5], ["As", "1e", "2/3", "1/3", 0]], "relaxed_in": "r²SCAN+rVV10", "starting_structure": "a calculated one from the Materials Project"}, "ground_state": {"method": "r²SCAN+rVV10", "program": "our DFT code", "energy_above_hull_meV_per_atom": 44, "magnetic_order": "none"}, "notes_on_the_results": {"notes": ["Aligned by the mean electrostatic potential, HSE06's valence-band top lies 0.24 eV below r²SCAN+rVV10's, and its conduction-band bottom 0.09 eV above r²SCAN+rVV10's, whose gap is 0.89 eV with the supercell's settings. Unless it is said below, a deep level stays put while those edges move, so its depth changes by that edge's shift.", "The level (+1/−1) takes more than one electron at once (negative U), and there the charge 0 lies 0.20 eV higher by a hydrogen-like estimate.", "At a charge of +1, it has 1 As at 1.58 Å. At a charge of −1, it has 2 Li at 1.96 Å and 3 Ba at 2.56 Å.", "H₂ is taken as no richer than at 1000 K and 1 bar, and all else is at 0 K. With the Fermi level less than 0.35 eV below the conduction-band bottom its energy is below zero, so it would form until it had pushed the Fermi level back.", "The remaining notes are on the crystal's structure and ground state.", "The crystal lies 44 meV per atom above another structure of this formula, one built by analogy with a form of LiBaP, in space group P6_3/mmc.", "At its size, the gap in r²SCAN+rVV10 is typically 20 to 40% too narrow, by our tests, and can be under half the real one."]}, "run_times": {"this_property": ["Our DFT code, r²SCAN single point, 2 runs (3 atoms): 7 s (5×5×5 k-mesh) and 7 s (8×8×8 k-mesh) on 4 vCPUs (AMD EPYC).", "Our DFT code, r²SCAN single point with band energies, 2 runs (3 atoms, 7×7×7 k-mesh): 7 s (bands at 3 k-points) and 11 s (bands at 133 k-points) on 4 vCPUs (AMD EPYC).", "Our DFT code, HSE06 single point with band energies (3 atoms, 6×6×6 k-mesh, bands at 1 k-point): 21 s on 16 vCPUs (AMD EPYC).", "Our DFT code, r²SCAN single point with band energies (3 atoms, 7×7×7 k-mesh, bands at 4 k-points): 8 s on 4 vCPUs (Intel Xeon).", "Our DFT code, r²SCAN DFPT Γ-point phonons, permittivity and Born charges with their ground state (3 atoms, 7×7×7 k-mesh, further k-points of its own for the field's response): 59 s on 4 vCPUs (Intel Xeon).", "pydefect, finite-size charge corrections, 11 runs: 2 to 3 s each on 4 vCPUs (AMD EPYC), summing to 25 s.", "Its runs, timed or not, include those on the perfect crystal, and any on an element, but not those behind its hull of competing phases."]}}